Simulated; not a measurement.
{"formula": "Zr2TaFe", "space_group": "P4mm", "property": "plasma frequency and Fermi velocity", "method": {"name": "r²SCAN", "program": "The DFT code and BoltzTraP2 26.3.1", "known_error": "In our tests on 28 metals, its plasma frequencies missed the measured ones by 13% in the median and were mostly too high, most of all in the magnets Fe and FeSn, at 1.7 and 2.6 times the measured."}, "notes": ["BoltzTraP2 interpolated the bands from 637 irreducible k-points. The sums over the Fermi surface are at 300 K, without spin–orbit coupling. The plasma frequency is Drude's, unscreened. All electrons are taken to have one mean free path λ, which isn't calculated. Correlations that make electrons heavier are left out.", "These are the figures of the magnetic order that is given, and can change much with that order.", "The remaining notes are on the crystal's structure and ground state.", "r²SCAN puts the magnetic metals Cr, Fe and Co too low in energy beside many of their compounds, so one that has been made can seem unstable, most of all where that element is among its competing phases.", "r²SCAN can give a metal moments that are too large, or that the real one lacks, and can choose the wrong order."], "caution": "The crystal's structure or ground state is in some doubt; see the notes after the results.", "values": {"plasma_frequency_eV": 3.66, "rms_fermi_velocity_1e5_m_per_s": 3.39, "resistivity_times_mean_free_path_1e-16_ohm_m2": 13.5, "lowest_plasma_frequency_eV": 3.08, "highest_plasma_frequency_eV": 3.93, "resistivity_times_mean_free_path_along_best_axis_1e-16_ohm_m2": 11.6, "resistivity_times_mean_free_path_along_worst_axis_1e-16_ohm_m2": 19.6, "spin_polarisation_of_current_percent": 3}, "structure": {"cell": {"a": 3.141, "c": 7.55}, "sites": [["Zr", "1a", 0, 0, 0], ["Zr", "1b", 0.5, 0.5, 0.311], ["Ta", "1a", 0, 0, 0.5853], ["Fe", "1b", 0.5, 0.5, 0.766]], "relaxed_in": "r²SCAN", "starting_structure": "a calculated one from the Alexandria database"}, "ground_state": {"method": "r²SCAN", "program": "dft", "energy_above_hull_meV_per_atom": 111, "magnetic_order": "ferromagnetic", "kind_of_order_is_decided_in_this_method": false}, "notes_on_the_results": {"notes": ["The plasma frequency is 3.93 eV in the ab plane and 3.08 along c, with a root mean square of 3.66.", "The resistivity times λ is 11.6 × 10⁻¹⁶ Ω m² in the ab plane and 19.6 along c, with a harmonic mean of 13.5.", "The mean plasma frequency is 2.63 eV for the majority spin and 2.56 eV for the minority spin, which add in squares. In these sums the two spins have 0.34 and 0.49 states per eV and atom, with root-mean-square velocities of 3.79 and 3.08 × 10⁵ m/s. With one relaxation time, the current's spin polarisation is 3%, in favour of the majority spin.", "The remaining notes are on the crystal's structure and ground state.", "The magnetic order is undecided, since the lowest states are too close to rank with confidence."]}, "run_times": {"this_property": ["r²SCAN single point with band energies, 5 runs (4 atoms, 2,700 k-points, spin-polarised): from 16 s (bands at 105 k-points) to 22 s (bands at 637 k-points) on 16 vCPUs (AMD EPYC), summing to 94 s.", "BoltzTraP2, band interpolation and Boltzmann transport, 3 runs (4 atoms, 10 bands): from 6 s (105 irreducible k-points) to 9 s (637 irreducible k-points) on 4 vCPUs (AMD EPYC), summing to 21 s.", "Together these used 26 vCPU-minutes."]}}